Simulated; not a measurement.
{"formula": "Ba4SrAu2O8", "space_group": "I4/mmm", "property": "quasiparticle band gap", "method": {"name": "G₀W₀ from r²SCAN, without phonons or spin–orbit coupling, but for the values that name the coupling", "program": "dft", "known_error": "In our tests on 25 oxides such as SnO₂, CaO and LaAlO₃, G₀W₀ from r²SCAN missed 12 measured band gaps by 0.4 eV on average, either way, and lay 0.3 above 13 edges of absorption."}, "notes": ["For the gap with spin–orbit coupling, each band edge is moved as the coupling moves it in r²SCAN.", "Excitons absorb light below this gap: by some tens of meV in a covalent semiconductor, by up to several tenths of an eV in an oxide, and by 1 to 4 eV where molecular ions or separate groups, such as NO₂⁻ or VO₄³⁻, hold them.", "The DFT code gives the quasiparticle levels, and our own scripts extrapolate them in plane waves and k-points and interpolate them onto a denser mesh of k-points.", "Coordinates of k are in the reciprocal axes of the conventional cell."], "caution": "Some of these results are doubtful; see the notes after them.", "values": {"band_gap_eV": 3.23, "gap_type": "direct", "valence_top_at": "zone-boundary point k = (1, 0, 0)", "conduction_bottom_at": "zone-boundary point k = (1, 0, 0)", "least_direct_gap_eV": 3.23, "numerical_error_eV": 0.07, "quasiparticle_weight_at_valence_top": 0.75, "quasiparticle_weight_at_conduction_bottom": 0.79, "gap_between_the_same_states_in_r²SCAN_eV": 1.61, "gap_between_the_same_states_with_bare_exchange_eV": 10.6, "band_gap_with_spin_orbit_eV": 3.26, "least_direct_gap_with_spin_orbit_eV": 3.26}, "structure": {"cell": {"a": 8.555, "c": 6.987}, "sites": [["Ba", "8h", 0.2773, 0.2773, 0], ["Sr", "2a", 0, 0, 0], ["Au", "4d", 0, 0.5, 0.25], ["O", "16n", 0, 0.2614, 0.231]], "relaxed_in": "r²SCAN", "starting_structure": "a calculated one, made by putting other elements into a structure from the Materials Project or the Crystallography Open Database and relaxing it with the learned potential PET-OMat"}, "ground_state": {"method": "r²SCAN", "program": "dft", "energy_above_hull_meV_per_atom": 37, "band_gap_eV": 1.59, "band_gap_with_spin_orbit_eV": 1.62, "magnetic_order": "none"}, "notes_on_the_results": {"notes": ["On 32 k-points, with the screening and the empty bands cut off at 100 eV, G₀W₀'s gap is an unconverged 2.99 eV. Extrapolating the mesh, from 8 and 32 points, changes that by 0.00 eV. Extrapolating the basis, by runs with harder PAW files and cutoffs of up to 260 eV on a coarser mesh, and by a remainder that is fitted to higher cutoffs in small cells, changes it by +0.23 eV. The numerical error is about ±0.07 eV, mostly from the basis.", "G₀W₀ more than doubles r²SCAN's gap, so it depends more than usual on that start. In our tests on 14 such crystals, a start from HSE06 gave 0.1 to 1.3 eV more, with a median of 0.45."]}, "run_times": {"this_property": ["G₀W₀@r²SCAN quasiparticle energies with their ground state, 4 runs (15 atoms): from 24 s (4 k-points, 649 bands, 100 eV screening cutoff) to 1.9 min (4 k-points, 1,298 bands, 165 eV screening cutoff) on 4 vCPUs (Intel Xeon), summing to 3.9 min.", "G₀W₀@r²SCAN quasiparticle energies with their ground state, 2 runs (15 atoms): 22 s (32 k-points, 649 bands, 100 eV screening cutoff) and 60 s (4 k-points, 2,502 bands, 260 eV screening cutoff) on 16 vCPUs (Intel Xeon).", "r²SCAN single point with band energies (15 atoms, 32 k-points, bands at 3 k-points): 12 s on 4 vCPUs (Intel Xeon).", "r²SCAN+SOC single point with band energies (15 atoms, 32 k-points, with a search for the band edges over many further k-points): 29 s on 16 vCPUs (Intel Xeon).", "Together these used 46 vCPU-minutes."]}}